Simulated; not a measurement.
{"formula": "BiOS", "space_group": "I4/mmm", "property": "large polarons", "method": {"name": "r²SCAN+rVV10, by Fröhlich's model and Feynman's solution of it, from the band masses, the Born charges and the vibrations at Γ, with the response to a field in r²SCAN", "program": "dft", "known_error": "In our tests on six simple semiconductors and halides, the electrons' coupling lay within 20% of the value that follows from measurements in five (listed by Devreese, arXiv:cond-mat/0004497) and was half of it in CuCl (whose measured phonon we took from memory), and holes, edges of d or f bands and compounds of Pb, Bi or Po weren't tested."}, "notes": ["Spin–orbit coupling is left out. Where an edge is made of the levels of Bi, other than s levels, it can change that carrier's mass severalfold, and the other values change with the mass.", "Masses are in electron masses, at the polar phonons' energy from each band edge, and α is the Fröhlich coupling. The model leaves out short-range forces, which can trap a carrier whatever its α.", "Here k is in the reciprocal vectors of the cell that is given.", "The remaining notes are on the crystal's structure and ground state.", "Without spin–orbit coupling, the gap in r²SCAN+rVV10 of a compound of Pb, Bi or Po can be far wider than the real one, as it is in PbTe and Bi₂Te₃.", "With spin–orbit coupling a gap in r²SCAN+rVV10 is usually too narrow, so it needn't be nearer the real one than the gap without."], "caution": "Some of these results are doubtful; see the notes after them.", "structure": {"cell": {"a": 3.915, "c": 14.578}, "sites": [["Bi", "4e", 0, 0, 0.1629], ["O", "4d", 0, 0.5, 0.25], ["S", "4e", 0, 0, 0.4291]], "relaxed_in": "r²SCAN+rVV10", "starting_structure": "a calculated one from the Alexandria database"}, "values": {"electron_frohlich_coupling": 1.15, "electron_polaron_binding_meV": 45, "electron_polaron_mass_m_e": 0.44, "hole_frohlich_coupling": 1.47, "hole_polaron_binding_meV": 59, "hole_polaron_mass_m_e": null, "mean_longitudinal_polar_phonon_meV": 39}, "ground_state": {"method": "r²SCAN+rVV10", "program": "dft", "energy_above_hull_meV_per_atom": 81, "magnetic_order": "none"}, "notes_on_the_results": {"notes": ["ε∞ is 8.90 and ε₀ is 55.8, and 1/ε∞ − 1/ε₀, as a mean over directions, is 0.0919. The longitudinal polar modes that screen most lie between 21 and 61 meV.", "Electrons, at Γ: the conductivity mass is 0.33, and α uses ⟨√m⟩² = 0.44. Summed over the polar modes, α is 1.15, and with a mean phonon of 39 meV the length √(ħ/2mω) is 15.0 Å. The polaron is bound by 44.9 meV, and its mass is 0.44. With the band's anisotropy, the coupling adds to the polaron's mass, to first order, as α = 1.48 would in a round band. By direction and band, the masses run from about 0.23 to 2.3 or more, so one mass stands for them only roughly.", "Holes, at a point near k = (0.31, 0.16, 1): the conductivity mass is 0.41, and α uses ⟨√m⟩² = 0.71. Summed over the polar modes, α is 1.47, and with a mean phonon of 39 meV the length √(ħ/2mω) is 11.7 Å. The polaron is bound by 58.9 meV, and its mass is 0.66. With the band's anisotropy, the coupling adds to the polaron's mass, to first order, as α = 2.40 would in a round band. By direction and band, the masses run from about 0.15 to 27 or more, so one mass stands for them only roughly. The band is no ellipsoid, and by a rough estimate its warping could change the polaron's mass by over a fifth. So the polaron's mass counts as no value.", "Each band within 0.12 eV of an edge is calculated out to 0.4 Å⁻¹ from it, and interpolated smoothly between the calculated directions. The conductivity mass is from the carriers' mean squared speed in those bands, by Boltzmann's weights. Their kT is set to two fifths of the phonons' energy, so that a parabolic band's current would be carried at that energy.", "For the coupling and the range of masses, a band is taken as a parabola in each direction, which understates α and the polaron's mass where it flattens further out. Where it doesn't reach the phonons' energy, the parabola is fitted where it comes nearest to that, and is rough. In the coupling, a split-off band counts by its Boltzmann factor at 300 K, or is left out if it's over 0.04 eV away and flat in some direction. A polaron's mass is the conductivity mass times the factor that Feynman's whole solution gives for the ellipsoid that best fits its band.", "With so narrow a calculated gap, ε∞ and a light band's mass can be far off, and the polarons' values with them."]}, "run_times": {"this_property": ["r²SCAN+rVV10 finite-difference Γ-point phonons with their ground state (6 atoms, 243 k-points): 24 s on 16 vCPUs (AMD EPYC).", "r²SCAN DFPT permittivity and Born charges with their ground state (6 atoms, 243 k-points, 1,125-point k-mesh for the density and further k-points of its own for the field's response): 30 s on 16 vCPUs (AMD EPYC).", "r²SCAN+rVV10 single point with band energies, 11 runs (6 atoms, 243 k-points): from 6 s to 22 s (both of those: bands at 15 k-points) on 4 vCPUs, summing to 1.9 min.", "Together these used 22 vCPU-minutes."]}}